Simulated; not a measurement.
{"formula": "Cm2(CN2)3", "space_group": "C2/m", "property": "relaxed structure and formation energy", "method": {"name": "r²SCAN", "program": "dft", "known_error": "On compounds of Pa to Cm in our tests, with or without rVV10, it missed over 50 measured formation enthalpies by 0.07 to 0.08 eV per atom and 147 volumes by 2.2% on average."}, "notes": ["DFT took every step of the relaxation. No distortion of lower symmetry was looked for, except any that an order of spins or orbitals brings, so the crystal may be unstable against one.", "The values with spin–orbit coupling rest on a further run, with no atom moved and the spins started along c. All the others leave it out. With Pa to Cm we haven't tested the coupling's effect on the formation energy against measurement, and it can differ much between functionals and between programs.", "The hull is built from a list of measured and predicted phases of these elements, in the same method. Most of those were relaxed by a learned potential and then loosely by DFT, which in a few left the potential's cell as it was.", "In our tests the cohesive energies of Th to Cm missed by up to 1 eV per atom.", "The density takes Cm's mass number as 247.", "A label such as C1 counts that element's sites, in the structure's order.", "Nearly all the compounds of Cm from which the hull is built are copies of like elements' compounds, so a missing competing phase is likelier than usual.", "Curium has no stable isotope, so this crystal is radioactive.", "Its gap is called direct or indirect in the zone of the magnetic cell, which is twice as large as the crystal's primitive cell and folds its bands.", "The gap in r²SCAN is typically 20 to 30% too narrow, by our tests.", "r²SCAN can choose the wrong magnetic order, or give one to a crystal that really has none."], "structure": {"cell": {"a": 14.708, "b": 3.905, "c": 5.297, "beta": 96.29}, "sites": [["Cm", "4i", 0.1342, 0, 0.5719], ["C", "2a", 0, 0, 0], ["C", "4i", 0.3281, 0, 0.9059], ["N", "4i", 0.0109, 0, 0.2324], ["N", "4i", 0.3108, 0, 0.6714], ["N", "4i", 0.3423, 0, 0.1354]], "relaxed_in": "r²SCAN", "before_relaxation": {"source": "a guess, made by putting other elements into another crystal's structure, with its cell estimated from like compounds, by learned potentials and a fit to DFT's volumes", "space_group": "C2/m", "cell": {"a": 14.808, "b": 3.938, "c": 5.304, "beta": 96.58}, "sites": [["Cm", "4i", 0.1352, 0, 0.5707], ["C", "2a", 0, 0, 0], ["C", "4i", 0.3315, 0, 0.911], ["N", "4i", 0.0105, 0, 0.2333], ["N", "4i", 0.3148, 0, 0.6758], ["N", "4i", 0.3452, 0, 0.1418]]}}, "values": {"formation_energy_eV_per_atom": -0.824, "energy_above_hull_meV_per_atom": 0, "cohesive_energy_eV_per_atom": 6.2, "band_gap_eV": 2.87, "gap_is_direct": false, "least_direct_gap_eV": 2.99, "density_g_per_cm3": 6.75, "volume_Å3_per_atom": 13.75, "magnetic_order": "antiferromagnetic", "kind_of_order_is_decided_in_this_method": true, "net_moment_μB_per_formula_unit": 0.0, "formation_energy_with_spin_orbit_eV_per_atom": -0.811, "band_gap_with_spin_orbit_eV": 2.79, "dimensions_of_bonding": 3, "is_polar": false, "nearest_neighbours_Å": {"C–N": 1.21, "Cm–N": 2.41}, "neighbours": {"Cm": "7 N at 2.41 to 2.59 Å", "C1": "2 N at 1.22 Å (180° apart)", "C2": "2 N at 1.21 and 1.24 Å (178° apart)", "N1": "1 C at 1.22 Å and 2 Cm at 2.41 and 2.47 Å", "N2": "1 C at 1.24 Å and 3 Cm (2 at 2.52 and 1 at 2.59 Å)", "N3": "1 C at 1.21 Å and 2 Cm at 2.49 Å"}, "shortest_distances_of_other_pairs_Å": {"Cm–Cm": 3.91}, "lowest_mixture_of_other_formulas": [{"formula": "N2", "space_group": "Pa-3", "share_of_atoms": 0.364, "formation_energy_eV_per_atom": -0.016, "structure_is_from": "the Materials Project"}, {"formula": "CmN", "space_group": "Fm-3m", "share_of_atoms": 0.364, "formation_energy_eV_per_atom": -1.573, "structure_is_by_analogy": true}, {"formula": "C", "share_of_atoms": 0.273}], "energy_above_that_mixture_meV_per_atom": -246}, "notes_on_the_results": {"notes": ["Through its 7 N, Cm shares edges with 5 Cm. That count leaves out C.", "The formation energy is relative to antiferromagnetic distorted double hcp Cm, graphite and N₂ molecules.", "Another structure of this formula, one built by analogy with a form of Y₂C₃N₆, in space group R-3c, lies 33 meV per atom above the crystal.", "The relaxed crystal is itself among the listed phases, one built by analogy with a form of Ce₂C₃N₆."]}, "run_times": {"relaxation_and_ground_state": ["r²SCAN single point, 12 runs (spin-polarised): from 27 s (11 atoms, 72 k-points, light settings) to 56 s (22 atoms, 36 k-points, light settings) on 4 vCPUs (Intel Xeon), summing to 7.5 min.", "r²SCAN single point, 6 runs (spin-polarised): from 14 s (22 atoms, 36 k-points, light settings) to 46 s (22 atoms, 144 k-points) on 16 vCPUs (Intel Xeon), summing to 2.3 min.", "r²SCAN relaxation (11 atoms, 72 k-points, spin-polarised, 7 steps): 36 s on 16 vCPUs (Intel Xeon).", "r²SCAN single point with band energies, 3 runs (22 atoms, spin-polarised): from 18 s (3×3×3 k-mesh, bands at 14 k-points) to 91 s (144 k-points, bands at 143 k-points) on 16 vCPUs (Intel Xeon), summing to 2.9 min.", "r²SCAN+SOC single point with band energies (22 atoms, 3×3×3 k-mesh, bands at 14 k-points): 3.3 min on 16 vCPUs (Intel Xeon).", "Together these used 2.9 vCPU-hours."]}}